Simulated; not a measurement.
{"formula": "K2SrThTe4", "space_group": "P2/m", "property": "refractive index and optical absorption", "method": {"name": "r²SCAN+rVV10 by independent particles, moved to HSE06's gap, without excitons, local fields, phonons or spin–orbit coupling", "program": "dft", "known_error": "In our tests on 54 crystals with direct gaps over 1.2 eV, it missed the refractive index measured below the gap by 3% on average, while Abbe numbers were about a quarter too high, and absorption near the edge was often only half the measured."}, "notes": ["If p, d or f levels of Te form a band edge, spin–orbit coupling mixes them, which can brighten a weak or forbidden transition, though not one that parity forbids, and can shrink the spread between polarisations.", "The onsets share the error of HSE06's gap. In our tests on 150 semiconductors to which it gave 1 to 4 eV, HSE06 missed the measured gap by 0.3 eV on average, and was up to about 1 eV too narrow in ionic ones.", "The remaining notes are on the crystal's structure and ground state.", "The gap in r²SCAN+rVV10 is typically 20 to 30% too narrow, by our tests.", "With spin–orbit coupling a gap in r²SCAN+rVV10 is usually too narrow, so it needn't be nearer the real one than the gap without."], "caution": "Some of these results are doubtful; see the notes after them.", "structure": {"cell": {"a": 8.111, "b": 4.674, "c": 8.499, "beta": 108.22}, "sites": [["K", "1a", 0, 0, 0], ["K", "1e", 0.5, 0.5, 0], ["Sr", "1f", 0, 0.5, 0.5], ["Th", "1g", 0.5, 0, 0.5], ["Te", "2m", 0.2577, 0, 0.7208], ["Te", "2n", 0.2741, 0.5, 0.2818]], "relaxed_in": "r²SCAN+rVV10", "starting_structure": "a calculated one from the Alexandria database"}, "values": {"refractive_index_at_long_wavelengths": 2.4, "electronic_permittivity": 5.76, "refractive_index_at_589_nm": 2.67, "refractive_index_at_589_nm_by_polarisation": {"at 36° from c": 2.51, "at 18° from a": 2.74, "along b": 2.75}, "birefringence_at_long_wavelengths": 0.144, "birefringence_at_589_nm": 0.242, "abbe_number": null, "onset_of_direct_absorption_at_1_per_μm_eV": 2.69, "onset_above_band_gap_eV": 0.75, "onset_of_direct_absorption_at_10_per_μm_eV": 2.92, "direct_absorption_at_589_nm_per_μm": 0.016, "efficiency_of_an_ideal_solar_cell_0.5_μm_thick_by_direct_absorption_percent": 8.3}, "ground_state": {"method": "r²SCAN+rVV10", "program": "dft", "energy_above_hull_meV_per_atom": 9, "magnetic_order": "none"}, "notes_on_the_results": {"notes": ["Every transition is moved up by 0.27 eV, which makes the least direct gap 1.95 eV, as in HSE06. That is also its band gap.", "The transition across r²SCAN+rVV10's least direct gap, at Γ, is forbidden or nearly so: its Kane energy 2|p|²/m is under 0.01 eV. The first transition at that point whose mean Kane energy is 1 eV or more lies 0.84 eV higher.", "Direct absorption that is under 1 per μm, but can still matter in a thick piece, begins at the least direct gap of 1.95 eV.", "Some polarisation reaches 1 per μm at 2.58 eV, and at 2.94 eV all of them do, a spread of 0.36 eV. The first polarisation lies along b and the last at 26° from c, 90° apart. In between, the strongest absorption falls back to 1.9 per μm, at 2.74 eV.", "Up to 9 eV, the mean ε₂, smoothed by 0.1 eV, has peaks of 7.8 at 3.7 eV and 8.1 at 5.9 eV.", "Light of 589 nm lies above the direct gap, so the index there is the real part of a complex one, which we haven't tested and which can change fast with the wavelength. The mean index rises by 0.3202 from 656 to 486 nm, for an Abbe number of 5.2, which doesn't count, since the crystal absorbs at or near those wavelengths.", "Sunlight (AM1.5G) offers 15.8 mA/cm² above the band gap of 1.95 eV, of which a film 500 nm thick on a mirror, with no reflection at its front, absorbs 5.5. With only the radiative loss of a perfect absorber with that gap, a film's efficiency would be 8.3%.", "Spin–orbit coupling, which is left out, narrows the least direct gap by 0.21 eV, and may move the onsets by as much. The absorption at 589 nm could then be much stronger."]}, "run_times": {"this_property": ["HSE06 single point with band energies (8 atoms, 45 k-points, bands at 4 k-points): 19 s on 16 vCPUs (Intel Xeon).", "r²SCAN+rVV10 single point with independent-particle optics (8 atoms, 54 k-points, 121 bands, k·p interpolation between the k-points): 91 s on 4 vCPUs (Intel Xeon).", "r²SCAN+rVV10 single point with independent-particle optics (8 atoms, 54 k-points, 1 k-point for the optics, 35 empty bands): 45 s on 4 vCPUs (Intel Xeon).", "Together these used 14 vCPU-minutes."]}}